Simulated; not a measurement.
{"formula": "NiCo2Te6", "space_group": "P-31m", "property": "plasma frequency and Fermi velocity", "method": {"name": "r²SCAN+rVV10", "program": "The DFT code and BoltzTraP2 26.3.1", "known_error": "In our tests on 28 metals, its plasma frequencies missed the measured ones by 13% in the median and were mostly too high, most of all in the magnets Fe and FeSn, at 1.7 and 2.6 times the measured."}, "notes": ["BoltzTraP2 interpolated the bands from 344 irreducible k-points. The sums over the Fermi surface are at 300 K, without spin–orbit coupling. The plasma frequency is Drude's, unscreened. All electrons are taken to have one mean free path λ, which isn't calculated. Correlations that make electrons heavier are left out."], "values": {"plasma_frequency_eV": 4.38, "rms_fermi_velocity_1e5_m_per_s": 6.64, "resistivity_times_mean_free_path_1e-16_ohm_m2": 18.1, "lowest_plasma_frequency_eV": 3.32, "highest_plasma_frequency_eV": 4.82, "resistivity_times_mean_free_path_along_best_axis_1e-16_ohm_m2": 14.9, "resistivity_times_mean_free_path_along_worst_axis_1e-16_ohm_m2": 32.0}, "structure": {"cell": {"a": 6.573, "c": 5.424}, "sites": [["Ni", "1a", 0, 0, 0], ["Co", "2c", "1/3", "2/3", 0], ["Te", "6k", 0.3374, 0, 0.239]], "relaxed_in": "r²SCAN+rVV10", "starting_structure": "a calculated one from the Alexandria database"}, "ground_state": {"method": "r²SCAN+rVV10", "program": "dft", "energy_above_hull_meV_per_atom": 5, "magnetic_order": "none"}, "notes_on_the_results": {"notes": ["The plasma frequency is 4.82 eV in the ab plane and 3.32 along c, with a root mean square of 4.38. On their own k-mesh, these sums have 0.38 states per eV and atom at the Fermi level.", "The resistivity times λ is 14.9 × 10⁻¹⁶ Ω m² in the ab plane and 32.0 along c, with a harmonic mean of 18.1."]}, "run_times": {"this_property": ["r²SCAN+rVV10 single point with band energies, 5 runs (9 atoms, 288 k-points): from 9 s (bands at 56 k-points) to 77 s (bands at 320 k-points) on 16 vCPUs, summing to 2.2 min.", "BoltzTraP2, band interpolation and Boltzmann transport, 3 runs (9 atoms, 5 bands): from 5 s (56 irreducible k-points) to 6 s (344 irreducible k-points) on 4 vCPUs (Intel Xeon), summing to 16 s.", "Together these used 37 vCPU-minutes."]}}